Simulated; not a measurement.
{"formula": "Rb3CeV2O8", "space_group": "P-3m1", "property": "magnetic ordering temperature, exchange couplings and magnons", "method": {"name": "r²SCAN+U (U = 1 eV on Ce and 1 eV on V) fit to collinear orders' energies, with a classical Monte Carlo", "program": "The DFT code and UppASD 6.0.2", "known_error": "Our tests had too few crystals with such spins to give its error."}, "notes": ["These values belong to the calculated collinear order, which may well not be the real one, and another order would have others.", "The couplings are from the energies of collinear orders, with the relaxed crystal held. 6 runs were made, in cells of up to 28 atoms. The k-meshes have 18 to 36 points.", "The remaining notes are on the crystal's structure and ground state.", "In our tests on UO₂, CeO₂ and CeF₃, the gap in r²SCAN+U was about 1 to 3 eV too narrow (against the measured gaps in Chen and Kaltsoyannis, J. Phys. Chem. C 126, 11426, 2022; Lukens et al., Chemical Science, 2023; and Itoh et al., Journal of Luminescence, 2009).", "r²SCAN+U can choose the wrong magnetic order, or give one to a crystal that really has none."], "caution": "Some of these results are doubtful; see the notes after them.", "structure": {"cell": {"a": 6.123, "c": 7.912}, "sites": [["Rb", "1a", 0, 0, 0], ["Rb", "2d", "1/3", "2/3", 0.3057], ["Ce", "1b", 0, 0, 0.5], ["V", "2d", "1/3", "2/3", 0.755], ["O", "2d", "1/3", "2/3", 0.9633], ["O", "6i", 0.1794, 0.8206, 0.6793]], "relaxed_in": "r²SCAN+U (U = 1 eV on Ce and 1 eV on V)", "starting_structure": "a calculated one from the Alexandria database"}, "values": {"curie_temperature_K": null}, "ground_state": {"method": "r²SCAN+U", "program": "dft", "energy_above_hull_meV_per_atom": 0, "magnetic_order": "ferromagnetic", "kind_of_order_is_decided_in_this_method": false}, "notes_on_the_results": {"notes": ["Because of the f moments of Ce, none of the figures below is given as a value.", "They are fitted to E = −Σ J e·e over pairs of unit vectors, so a positive J favours parallel spins. There are 2 couplings, out to 7.9 Å, which take in those of longer bonds. The fit misses the energies by 0.00 meV per spin, where those energies span 0.00 meV per spin. The spins are Ce 1.0 μB, by the orders' net moments. Spin–orbit coupling is left out, and the functional describes the f moments of Ce badly, so what follows may be far from the truth.", "No coupling reaches 0.01 meV, so its spins are as good as free, and there are no values.", "The remaining notes are on the crystal's structure and ground state.", "The magnetic order is undecided, since the lowest states are too close to rank with confidence."]}, "run_times": {"this_property": ["r²SCAN+U single point, 6 runs (28 atoms, spin-polarised): from 11 s (36 k-points) to 16 s (24 k-points) on 16 vCPUs (AMD EPYC), summing to 80 s."]}}